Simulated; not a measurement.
{"formula": "CsGa3I8", "space_group": "C2/m", "property": "Bader charges", "method": {"name": "r²SCAN+rVV10, with Bader's analysis of the density", "program": "our DFT code", "known_error": "In our tests on over 100 crystals, our DFT code's and VASP's mean charges of an element differed by 0.01 e in the median, and by about 0.3 e at most, in perchlorates, where our DFT code's match a calculation with all the electrons."}, "notes": ["Sites are numbered by element in the order of the structure's list, and are given only where an element's atoms differ by 0.05 e or more.", "A Bader charge is not an oxidation state: in a salt it's usually smaller, and in an alloy it also counts how the atoms share the space.", "Our own script averages the atoms' charges, and gives any maximum of the density on a bond between two like atoms of a non-metal or metalloid to those atoms.", "The values leave out spin–orbit coupling.", "The remaining notes are on the crystal's structure and ground state.", "The gap of a halide in r²SCAN+rVV10 is typically 25 to 35% too narrow, by our tests."], "structure": {"cell": {"a": 11.797, "b": 8.373, "c": 11.135, "beta": 99.49}, "sites": [["Cs", "2a", 0, 0, 0], ["Ga", "2c", 0, 0, 0.5], ["Ga", "4i", 0.4152, 0, 0.7238], ["I", "4i", 0.2743, 0, 0.5248], ["I", "4i", 0.3259, 0, 0.9183], ["I", "8j", 0.0488, 0.2555, 0.7276]], "relaxed_in": "r²SCAN+rVV10", "starting_structure": "a calculated one from the Alexandria database"}, "values": {"mean_charges_e": {"Cs": 0.86, "Ga": 0.9, "I": -0.45}, "charges_of_unlike_sites_e": {"Ga1": 0.58, "Ga2": 1.06, "I1": -0.41, "I2": -0.47, "I3": -0.45}, "mean_basin_volumes_Å3": {"Cs": 42.3, "Ga": 18.6, "I": 51.6}}, "ground_state": {"method": "r²SCAN+rVV10", "program": "our DFT code", "energy_above_hull_meV_per_atom": 58, "magnetic_order": "none"}, "notes_on_the_results": {"notes": ["The basins leave out 6% of the cell, where the density is under 0.001 electrons per bohr³."]}, "run_times": {"this_property": ["Our DFT code, r²SCAN+rVV10 single point with Bader charges (12 atoms, 75 k-points): 20 s on 16 vCPUs (Intel Xeon)."]}}